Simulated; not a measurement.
{"formula": "Ba2Sr", "space_group": "I4/mmm", "property": "magnetic ground state among collinear orders", "method": {"name": "r²SCAN", "program": "dft", "known_error": "On metals with no moment on V to Ni or in an f shell in our tests, it told rightly whether a magnet has a net moment or is an antiferromagnet in 4 of 7, gave moments to 7 of 18 that have no magnetic order, and made weak magnets' moments several times too large. Its competing phases and elements may have used any of our builds. Put on one zero, their energies agreed within 0.13 meV per atom in nine of ten, but about one magnetic run in fifty ended in another state."}, "notes": ["The polarisation is averaged over about 0.1 eV."], "caution": "Some of these results are doubtful; see the notes after them.", "structure": {"cell": {"a": 5.009, "c": 15.309}, "sites": [["Ba", "4e", 0, 0, 0.3381], ["Sr", "2a", 0, 0, 0]], "relaxed_in": "r²SCAN", "starting_structure": "a calculated one from the Open Quantum Materials Database"}, "values": {"magnetic_order": "ferromagnetic", "kind_of_order_is_decided_in_this_method": true, "net_moment_μB_per_formula_unit": 0.13, "magnetisation_T": 0.008, "spin_polarisation_at_fermi_level_percent": 13, "list_of_orders": [{"order": "parallel spins", "energy_meV_per_magnetic_atom": 0}, {"order": "spins opposed in all of the Ba–Ba pairs at 4.45 Å (0.2 μB on Ba and 0.2 μB on Sr)", "energy_meV_per_magnetic_atom": 27}, {"order": "no moments", "energy_meV_per_magnetic_atom": 32}]}, "ground_state": {"method": "r²SCAN", "program": "dft", "energy_above_hull_meV_per_atom": 1}, "notes_on_the_results": {"notes": ["By their coarse meshes of k-points, the list's energies can be several meV off.", "The moment lies between the atoms. DFT often gives a metal weak moments that the real one lacks, so this one's may not be real.", "This is the lowest state found from nine collinear starts. The list's distances and energies, per Ba or Sr atom, are from rougher runs with fewer k-points, on the structure relaxed from parallel spins. With the two compared states relaxed and with the full k-points, the best other state lies 25 meV per Ba or Sr atom higher."]}}